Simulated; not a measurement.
{"formula": "YCuTeS", "space_group": "P2_1/c", "property": "point defect", "of": {"defect": "Zr on Y's site"}, "method": {"name": "HSE06 supercell at one k-point, with the atoms held where r²SCAN left them after a search in PBEsol, and corrected for its size", "program": "VASP 6.6.1, with our DFT code for the band gap and the permittivities, and pydefect 0.10.1 for the correction"}, "notes": ["Charges from +1 to −1 were calculated, in a supercell of 48 atoms whose images lie 9.7 Å apart. There, at one mean-value k-point, away from Γ, VASP relaxed eleven defect structures with PBEsol, and then, with r²SCAN, the best at each charge that the defect held. A relaxation stops, often at its first step in the second functional, once it is predicted to gain under 4 meV more in the first or 8 meV in the second, and that gain is counted. One that runs out of steps may have up to 50 meV left. The size correction (after Kumagai and Oba) uses a static permittivity of 20 to 37 by axis.", "Where Zr has a partly filled d or f shell, its levels are less sure, since its structures and spins come from semilocal functionals, and a hybrid too can misplace such a shell.", "Only the nearest neighbours are listed, so longer bonds may be left out.", "The remaining notes are on the crystal's structure and ground state.", "r²SCAN puts Cu's and Ag's filled d levels too high, so such a compound's gap is typically 0.6 to 1.1 eV too narrow, and can close.", "With spin–orbit coupling a gap in r²SCAN is usually too narrow, so it needn't be nearer the real one than the gap without."], "structure": {"cell": {"a": 6.309, "b": 7.42, "c": 7.441, "beta": 92.73}, "sites": [["Y", "4e", 0.1377, 0.0227, 0.2699], ["Cu", "4e", 0.4229, 0.6543, 0.4637], ["Te", "4e", 0.3791, 0.1115, 0.7242], ["S", "4e", 0.0774, 0.7322, 0.4993]], "relaxed_in": "r²SCAN", "starting_structure": "a guess, made by putting other elements into another crystal's structure, and relaxing or resizing it with learned potentials"}, "values": {"host_band_gap_eV": 1.13, "stable_charges": [1, 0], "transition_levels": [{"charges": "+1/0", "above_valence_band_eV": 0.88, "below_conduction_band_eV": 0.25}]}, "ground_state": {"method": "r²SCAN", "program": "our DFT code", "energy_above_hull_meV_per_atom": 35, "magnetic_order": "none"}, "notes_on_the_results": {"notes": ["VASP then ran HSE06 on three of the defect's structures and on the perfect cell, with the atoms held. Those are the states that were stable in r²SCAN or might become so, with any other spin that lay lowest in PBEsol but that neither of the two could hold, and the hybrid hasn't tested any other charge. The valence-band top is the perfect cell's highest level, moved by r²SCAN's step from its k-point to the true top, and the gap of 1.1 eV is HSE06's by our DFT code. These values leave out spin–orbit coupling, which narrows the ground state's gap by 0.10 eV.", "As the Fermi level rises through the gap, the defect's charge goes from +1 to 0. (+1/0) lies 0.88 eV above the valence-band top and 0.25 eV below the conduction-band bottom. No negative state was found to be stable in the gap (though the crossing (0/−1) lies only 0.21 eV inside the conduction band).", "Counting from the valence-band top, the study from r²SCAN's energies, in the same gap, has (+1/0) at 1.00 eV.", "At a charge of +1, it has 4 S at 2.59 to 2.90 Å, 4 Te at 3.03 to 3.78 Å and 1 Cu at 3.13 Å, where Y had 4 S at 2.78 to 2.88 Å, 4 Te at 3.14 to 3.70 Å and 1 Cu at 3.25 Å. At a charge of 0, with one unpaired electron and 79% of the atoms' spin on one Zr, it has 4 S at 2.66 to 2.87 Å, 4 Te at 3.10 to 3.77 Å and 1 Cu at 3.18 Å, where Y had 4 S at 2.78 to 2.88 Å, 4 Te at 3.14 to 3.70 Å and 1 Cu at 3.25 Å."], "on_the_method": {"known_error": "Twenty donors' levels were 0.13 eV from measured ones on average, but the eight deeper than 0.1 eV were 0.3 off and the worst 1.2."}}, "run_times": {"this_property": ["Our DFT code, r²SCAN single point (16 atoms, 36 k-points): 15 s on 4 vCPUs (Intel Xeon).", "Our DFT code, HSE06 single point with band energies (16 atoms, 54 k-points, bands at 1 k-point): 4.4 min on 16 vCPUs (AMD EPYC).", "Our DFT code, HSE06 single point (16 atoms, 54 k-points): 3.6 min on 16 vCPUs (AMD EPYC).", "Our DFT code, r²SCAN single point with band energies (16 atoms, 54 k-points, bands at 4 k-points): 19 s on 4 vCPUs (Intel Xeon).", "Our DFT code, r²SCAN DFPT Γ-point phonons, permittivity and Born charges with their ground state (16 atoms, 108 k-points, 441-point k-mesh for the density and further k-points of its own for the field's response): 6.4 min on 16 vCPUs (AMD EPYC).", "pydefect, finite-size charge corrections, 16 runs: 2 to 3 s each on 4 vCPUs, summing to 34 s.", "Its runs, timed or not, include those on the perfect crystal, and the semilocal search for the defect's structures."]}}